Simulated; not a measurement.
{"formula": "TaB2", "space_group": "P6/mmm", "property": "sound speeds, the Debye temperature, and rough estimates of the thermal conductivity", "method": {"name": "Christoffel's equation for sound, starting from the crystal as relaxed in r²SCAN+D4", "program": "dft", "run_in": "r²SCAN+D4", "by_quantity": ["Debye temperature, longitudinal speed of sound, transverse speed of sound: r²SCAN+D4, from the elastic constants"], "in_general": "The elastic constants, from strained cells in the ground state's own method, give the speeds and the Debye temperature. Cahill's model gives the conductivity of a glass, and Slack's formula a rough one for the crystal, with no scattering calculated and the anharmonicity guessed from Poisson's ratio. In our test on 51 measured crystals, with r²SCAN's elastic constants, Slack's was typically off by a factor of 2.6, either way. The ground state's own program gives the stresses. Our own scripts fit the elastic constants to them, and apply the published formulas."}, "structure": {"cell": {"a": 3.086, "c": 3.292}, "sites": [["Ta", "1a", 0, 0, 0], ["B", "2d", "1/3", "2/3", 0.5]], "relaxed_in": "r²SCAN+D4", "starting_structure": "a measured one from the Crystallography Open Database"}, "values": {"longitudinal_sound_speed_of_a_polycrystal_in_km/s": 6.98, "shear_sound_speed_of_a_polycrystal_in_km/s": 4.13, "Debye_mean_of_the_sound_speeds_in_km/s": 4.56, "highest_sound_speed_in_any_direction_in_km/s": 7.19, "lowest_sound_speed_in_any_direction_in_km/s": 3.62, "acoustic_impedance_of_a_polycrystal_in_MRayl": 86.5, "Debye_temperature_from_the_elastic_constants_in_K": 652, "least_lattice_thermal_conductivity_at_300_K_by_Cahill's_model_in_W/(m_K)": 1.5, "lattice_thermal_conductivity_at_300_K_by_Slack's_formula_in_W/(m_K)": null}, "notes_on_the_results": {"notes": ["Sound, from the elastic constants by the DFT code's r²SCAN+D4: in a polycrystal 6.98 km/s lengthwise and 4.13 in shear, from a bulk modulus of 322 GPa, a shear modulus of 212 GPa and a density of 12.39 g/cm³. Its acoustic impedance is 86.5 MRayl.", "The three waves' speeds in km/s are 7.16, 4.43 and 4.28 along a; 6.15, 4.28 and 4.28 along c. Over all directions they range from 3.62 to 7.19.", "Debye temperature: 652 K, from a mean speed of 4.56 km/s, which is over the single crystal's directions and weights the slowest waves most.", "Cahill's model gives 1.50 W/(m K) at 300 K for the conductivity that its lattice would have as a glass, which is roughly the least that it could have.", "In r²SCAN+D4 it is a metal, whose electrons carry and scatter heat, so Slack's estimate is left out.", "A scan of these strained cells with the program dftd4 found no sharp step in D4."]}, "run_times": {"this_calculation": ["r²SCAN+D4 relaxation in a fixed cell for the elastic constants, 5 runs (3 atoms, 12,672 k-points): from 3 s (1 step) to 62 s (3 steps) on 16 vCPUs (Intel Xeon), summing to 94 s.", "dftd4, D4 dispersion coefficients under strain (3 atoms): 1 s on 4 vCPUs (AMD EPYC).", "Together these used 25 vCPU-minutes."]}}